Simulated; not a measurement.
{"formula": "CrFe14Ga", "space_group": "Cmmm", "property": "plasma frequency and Fermi velocity", "method": {"name": "r²SCAN", "program": "The DFT code and BoltzTraP2 26.3.1", "known_error": "In our tests on 28 metals, its plasma frequencies missed the measured ones by 13% in the median and were mostly too high, most of all in the magnets Fe and FeSn, at 1.7 and 2.6 times the measured."}, "notes": ["BoltzTraP2 interpolated the bands from 1281 irreducible k-points. The sums over the Fermi surface are at 300 K, without spin–orbit coupling. The plasma frequency is Drude's, unscreened. All electrons are taken to have one mean free path λ, which isn't calculated. Correlations that make electrons heavier are left out.", "These are the figures of the magnetic order that is given, and can change much with that order.", "The remaining notes are on the crystal's structure and ground state.", "r²SCAN puts the magnetic metals Cr, Fe and Co too low in energy beside many of their compounds, so one that has been made can seem unstable, most of all where that element is among its competing phases.", "r²SCAN can give a metal moments that are too large, or that the real one lacks, and can choose the wrong order."], "values": {"plasma_frequency_eV": 3.74, "rms_fermi_velocity_1e5_m_per_s": 3.31, "resistivity_times_mean_free_path_1e-16_ohm_m2": 14.7, "lowest_plasma_frequency_eV": 3.63, "highest_plasma_frequency_eV": 3.83, "resistivity_times_mean_free_path_along_best_axis_1e-16_ohm_m2": 12.9, "resistivity_times_mean_free_path_along_worst_axis_1e-16_ohm_m2": 18.0, "spin_polarisation_of_current_percent": 58}, "structure": {"cell": {"a": 5.847, "b": 8.085, "c": 8.073}, "sites": [["Cr", "2a", 0, 0, 0], ["Fe", "2c", 0.5, 0, 0.5], ["Fe", "2d", 0, 0, 0.5], ["Fe", "4e", 0.25, 0.25, 0], ["Fe", "4f", 0.25, 0.25, 0.5], ["Fe", "8n", 0, 0.2523, 0.2482], ["Fe", "8o", 0.2481, 0, 0.2554], ["Ga", "2b", 0.5, 0, 0]], "relaxed_in": "r²SCAN", "starting_structure": "a calculated one from the Alexandria database"}, "ground_state": {"method": "r²SCAN", "program": "dft", "energy_above_hull_meV_per_atom": 29, "magnetic_order": "ferrimagnetic"}, "notes_on_the_results": {"notes": ["The plasma frequency is 3.83 eV along a, 3.76 along c and 3.63 along b, with a root mean square of 3.74.", "The resistivity times λ is 12.9 × 10⁻¹⁶ Ω m² along c, 14.1 along a and 18.0 along b, with a harmonic mean of 14.7.", "The mean plasma frequency is 3.33 eV for the majority spin and 1.71 eV for the minority spin, which add in squares. In these sums the two spins have 0.18 and 0.41 states per eV and atom, with root-mean-square velocities of 5.36 and 1.81 × 10⁵ m/s. With one relaxation time, the current's spin polarisation is 58%, in favour of the majority spin."]}, "run_times": {"this_property": ["r²SCAN single point with band energies, 15 runs (16 atoms, 1,152 k-points, spin-polarised): from 47 s (bands at 78 k-points) to 2.2 min (bands at 160 k-points) on 16 vCPUs, summing to 19 min.", "BoltzTraP2, band interpolation and Boltzmann transport, 4 runs (16 atoms): from 9 s (22 bands, 78 irreducible k-points) to 21 s (23 bands, 1,281 irreducible k-points) on 4 vCPUs (AMD EPYC), summing to 55 s.", "Together these used 5.0 vCPU-hours."]}}